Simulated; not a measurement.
{"formula": "La3PuO7", "space_group": "Cmcm", "property": "effective masses", "method": {"name": "r²SCAN without spin–orbit coupling or phonons, as the bare bands' conductivity masses, averaged over each edge's carriers at 300 K", "program": "The DFT code and BoltzTraP2 26.3.1"}, "notes": ["A carrier's mass is the harmonic mean over directions.", "The distance to the next band is the least at one k-point, among the states within 0.1 eV of the edge.", "The masses are averaged over magnetic domains.", "The moments are held in their order, which a real crystal may have lost at 300 K. Another order, even of nearly the same energy, can halve or double a heavy mass.", "Values are capped at 50 mₑ. A heavier mass is only rough, and the interpolation's noise can make it far too light.", "In reality an actinide's 5f bands are much changed by spin–orbit coupling and by correlation, which are left out, so the figures for any edge that is made of them are only a rough guide.", "The remaining notes are on the crystal's structure and ground state.", "A partly filled 5f shell has several states in r²SCAN, and a calculation can end in one that is up to 0.1 eV per atom above the lowest, with another gap and another ranking of the magnetic orders.", "r²SCAN puts the filled 5f levels of plutonium too high and the empty ones too low, so the real gap may be much wider than r²SCAN's, as it was by 1.5 to 2 eV in our tests of three dioxides.", "r²SCAN can choose the wrong magnetic order, or give one to a crystal that really has none."], "caution": "Some of these results are doubtful; see the notes after them.", "structure": {"cell": {"a": 7.849, "b": 11.233, "c": 8.036}, "sites": [["La", "4a", 0, 0, 0], ["La", "8g", 0.2343, 0.2651, 0.25], ["Pu", "4b", 0, 0.5, 0], ["O", "4c", 0, 0.1344, 0.25], ["O", "4c", 0, 0.4229, 0.25], ["O", "4c", 0, 0.8714, 0.25], ["O", "16h", 0.2014, 0.3773, 0.5277]], "relaxed_in": "r²SCAN", "starting_structure": "a calculated one from the Alexandria database"}, "values": {"electron_mass_mₑ": "over 50", "electron_masses_by_direction_mₑ": {"along b": "over 50", "along c": "over 50", "along a": "over 50"}, "electron_density_of_states_mass_mₑ": 28, "effective_density_of_conduction_states_at_300_K_per_cm3": 3.6e+21, "distance_to_the_next_conduction_band_of_its_spin_eV": 0.0, "hole_mass_mₑ": 6.0, "hole_masses_by_direction_mₑ": {"along c": 3.5, "along b": 7.1, "along a": 14}, "hole_density_of_states_mass_mₑ": 4.8, "effective_density_of_valence_states_at_300_K_per_cm3": 2.6e+20, "distance_to_the_next_valence_band_of_its_spin_eV": 0.07}, "ground_state": {"method": "r²SCAN", "program": "dft", "energy_above_hull_meV_per_atom": 0, "magnetic_order": "antiferromagnetic"}, "notes_on_the_results": {"notes": ["Electrons: 100 mₑ along b, 150 along c and 210 along a, with a harmonic mean of 140. Their density-of-states mass, with all bands and valleys, is 27.5 mₑ. At the edge's own wavevector, the next band of its spin lies 0.05 eV higher. Among the states within 0.1 eV of the edge, that vertical distance falls to zero.", "HSE06 puts a band edge in another valley, so the masses may differ from these.", "The gap of these bands, 1.21 eV, is well under HSE06's, 2.96, so their edges may be other states than the real ones, or have other shapes.", "The magnetic cell is twice as large as the crystal's primitive cell. That folds the bands, so the next band can be the same one, brought from another wavevector.", "The remaining notes are on the crystal's structure and ground state.", "The ground state's moments on plutonium are the spins alone, without the orbital moments that spin–orbit coupling brings. The real moments on plutonium, and their order, may be quite different, or they may vanish."], "on_the_method": {"known_error": "We have no test on magnets or on bands as narrow as its electrons' and holes', whose masses depend strongly on the functional, and whose real carriers often hop as small polarons."}}, "run_times": {"this_property": ["r²SCAN single point with band energies, 7 runs (44 atoms, 75 k-points, spin-polarised): from 7.0 min (bands at 30 k-points) to 23 min (bands at 160 k-points) on 16 vCPUs, summing to 95 min.", "BoltzTraP2, band interpolation and Boltzmann transport (44 atoms, 20 bands, 285 irreducible k-points): 5 s on 4 vCPUs (Intel Xeon).", "Together these used 25 vCPU-hours."]}}